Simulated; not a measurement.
{"formula": "Ta3Be2B4", "space_group": "C2/m", "property": "optical response and colour of a metal", "method": {"name": "r²SCAN", "program": "dft", "known_error": "In our tests on 21 metals, its reflectance near 633 nm missed the measured one by 4 percentage points in the median, but by 19 to 28 in copper, TiN and AuAl₂, and in an earlier test by 38 in VN."}, "notes": ["The spectrum is that of independent particles, without local fields or spin–orbit coupling. The free electrons' damping isn't calculated, but taken as 0.1 eV. The transitions between bands are smeared by 0.1 eV, and their lifetimes, which would smooth peaks and dips, are left out.", "A reflectance is a flat surface's at normal incidence, and the colour is that of its mirror reflection in daylight. They and ε are means over polarisations. The film is free-standing and has that mean ε, and the sunlight is AM1.5G. The sphere is far smaller than the wavelength, and a value for a range is a mean over photon energy.", "The lowest plasmon is taken as the first energy at which ε₁ rises through zero with an ε₂ under 2, or under 5 if that zero is sharp. The strongest peak of energy loss can lie far higher. Over 8 eV ε₁ often grazes zero, so the plasmon can be many eV wide, and another zero could have counted. Its energy hasn't been tested against measurement."], "structure": {"cell": {"a": 8.544, "b": 3.188, "c": 6.426, "beta": 100.15}, "sites": [["Ta", "2a", 0, 0, 0], ["Ta", "4i", 0.3337, 0, 0.3314], ["Be", "4i", 0.3889, 0, 0.7234], ["B", "4i", 0.053, 0, 0.3936], ["B", "4i", 0.2764, 0, 0.9497]], "relaxed_in": "r²SCAN", "starting_structure": "a calculated one from the Alexandria database"}, "values": {"unscreened_plasma_energy_of_free_electrons_eV": 5.95, "least_unscreened_plasma_energy_over_polarisations_eV": 5.78, "polarisation_of_plasmon_and_onset": "none, as they are those of the mean ε", "lowest_plasmon_eV": 23.32, "interband_onset_eV": null, "reflectance_percent": {"450 nm": 50, "550 nm": 53, "633 nm": 52, "650 nm": 52}, "permittivity_at_633_nm": {"ε1": 6.1, "ε2": 22}, "interband_ε2": {"0.5 eV": 38, "0.75 eV": 20, "1 eV": 12, "1.25 eV": 13, "1.5 eV": 17, "2 eV": 22, "3 eV": 16, "5 eV": 9.7}, "colour_CIELAB": {"L*": 78, "a*": -1, "b*": 3, "C*": 3}, "sunlight_absorbed_by_an_opaque_piece_percent": 43, "daylight_through_a_10_nm_film_percent": 21, "width_of_hyperbolic_range_eV": 0.0, "absorption_of_a_small_sphere_in_water_um2_per_um3": {"400 to 700 nm": 13, "700 to 1350 nm": 6.8}, "mean_interband_ε2_from_800_to_2500_nm": 18}, "ground_state": {"method": "r²SCAN", "program": "dft", "energy_above_hull_meV_per_atom": 0, "magnetic_order": "none"}, "notes_on_the_results": {"notes": ["The free electrons' plasma energy is 5.95 eV (6.0 along b, 6.0 perpendicular to the ab plane and 5.8 along a). The mean ε₁ first rises through zero at 1.29 eV, but with an ε₂ of 16 that is too damped to count as a plasmon. The lowest zero that is sharp, or has little loss, is the plasmon at 23.32 eV.", "Up to 8 eV, the mean ε₂ of the transitions between bands has a local peak of 22 at 2.1 eV. It is already over 1 at 0.3 eV, the lowest energy that is looked at, so no onset is given. A clear window, in which it stays under 1 just above the plasmon, is looked for only where the plasmon lies under 5 eV.", "Between 0.5 and 5 eV, a small sphere of it in water absorbs with its most prominent peak at 1.22 eV, where its cross-section for each volume is 8.8 μm² per μm³ and ε is −2.1 + 13i for the polarisation that absorbs most. By 5 eV that cross-section has risen further, to 44. The sphere's plasmon needs ε₁ near −3.5 and a small ε₂.", "From 4.63 eV to 7.32 eV, ε₁ is negative for one polarisation and positive for another, and that is the widest of several such stretches. But to count as hyperbolic it has to be larger in size than ε₂ in both, and no such range is 0.05 eV wide. Within that stretch it comes nearest at 6.84 eV, where ε is −1.2 + 8.1i at 37° from a and 1.6 + 10i along b."]}, "run_times": {"this_property": ["r²SCAN single point with independent-particle optics (9 atoms, 750 k-points, 76 bands, k·p interpolation between the k-points): 40 s on 4 vCPUs (AMD EPYC)."]}}